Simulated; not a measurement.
{"formula": "ZrSiO4", "space_group": "I4_1/amd", "property": "a dopant's or impurity's charge states, levels and formation energy", "of": {"defect": "Ge on Si's site"}, "series": ["Guests on Si's site in ZrSiO4 (I4_1/amd)", "Ge on Si's site in different crystals"], "results": {"r²SCAN": {"method": {"name": "r²SCAN supercell at one k-point, searched from several starting structures in PBEsol, corrected for its size, and set against HSE06's band edges, with the energies of the states that are stable or nearly so from a larger supercell of 252 atoms", "program": "VASP 6.6.1 for the supercells and the alignment of the band edges, and our DFT code for the host's permittivities, gap in HSE06 and competing phases, with our own scripts for the search, the relaxations and the size correction", "known_error": "As it's run here, against 16 measured levels of s and p elements on a site (12 in Si or Ge), this method was 0.09 eV off on average, or 7% of the gap (34% at worst), where guessing mid-gap is 31% off. That passed our mark. It gave no value for 2 more. The tests of the method as it's run here weren't blind: the calculation, and our rules for which values count, were refined after results on those cases had been seen, though nothing was fitted to them. Formation energies were checked only for 8 interstitial 3d metals in Si, and were 0.43 eV (16%) from measured ones on average, and mostly too low.", "formation_energies": "They are VASP's, all lowered by 0.20 eV, which is our DFT code's difference from it on single points at a charge of 0, each with its own elements. That is because VASP's PAW files here are lighter. At a charge of −2 the shifted energy still lies about 0.19 eV below our DFT code's."}, "values": {"host_band_gap_in_HSE06_eV": 6.45, "stable_charges": [0], "further_charges_may_be_stable": true, "transition_levels": [], "formation_energy_with_fermi_level_at_valence_band_top_eV": {"0": 0.27}, "formation_energy_with_fermi_level_in_mid_gap_eV": 0.27, "growth_for_these_energies": {"favours_the_defect": "most", "chemical_potentials_from_elements_at_0_K_eV": {"Ge": -3.25, "Si": -6.98}, "in_equilibrium_with": ["solid ZrGeO₄ from the Materials Project"]}}, "bader_charges": {"method": "Bader's partition of r²SCAN's density in our DFT code, on VASP's structures and spins, in units of e. They are usually much smaller than formal charges.", "by_the_cell's_charge": {"0": {"guest": 2.49, "atom_that_it_replaces": 3.32, "nearest_neighbours": [{"element": "O", "count": 4, "mean_charge": -1.3, "in_the_perfect_crystal": -1.52}]}, "−2": {"guest": 1.38, "atom_that_it_replaces": 3.32, "nearest_neighbours": [{"element": "O", "count": 4, "mean_charge": -1.29, "in_the_perfect_crystal": -1.52}]}}}, "second_code": {"method": "Our DFT code repeated the stable states in r²SCAN as single points on VASP's structures and spins, with its own PAW files and its own energies of the elements. It then searched each for a lower electronic state, with the spin free and the atoms held. The structures, the band edges, any change in a larger supercell and any hydrogen-like estimate are taken from the first calculation, so those aren't checked. For a localised carrier only the closed shell at its structure was repeated, since its energy is taken from that.", "formation_energy_from_the_elements_in_mid_gap": {"VASP_eV": 4.2, "dft_eV": 4.0, "difference_as_percent": -4.9}, "search_by_charge": {"0": "It found no state more than 0.05 eV lower.", "−2": "It found no state more than 0.05 eV lower."}}}, "HSE06": {"method": {"name": "HSE06 supercell at one k-point, with the atoms relaxed from where r²SCAN left them after a search in PBEsol, and corrected for its size, with r²SCAN's changes of energy in a larger supercell of 252 atoms", "program": "Our DFT code, after the semilocal runs in VASP 6.6.1, with our own scripts for the search, the relaxations and the size correction", "known_error": "As it's run here, against 18 measured levels of s and p elements on a site (13 in Si or Ge), this method was 0.08 eV off on average, or 9% of the gap (36% at worst), and mostly too high, where guessing mid-gap is 32% off. That passed our mark. The tests of the method as it's run here weren't blind: the calculation, and our rules for which values count, were refined after results on those cases had been seen, though nothing was fitted to them."}, "values": {"host_band_gap_eV": 6.46, "stable_charges": null, "transition_levels": [{"charges": "0/-2", "above_valence_band_eV": null, "below_conduction_band_eV": null}]}}, "DD-RSH-CAM": {"method": {"name": "DD-RSH-CAM supercell at one k-point, with the atoms relaxed from where r²SCAN left them after a search in PBEsol, and corrected for its size, with r²SCAN's changes of energy in a larger supercell of 252 atoms", "program": "Our DFT code, after the semilocal runs in VASP 6.6.1, with our own scripts for the search, the relaxations and the size correction", "known_error": "As it's run here, against 16 measured levels of s and p elements on a site (13 in Si or Ge), this method was 0.10 eV off on average, or 10% of the gap (42% at worst), and mostly too high, where guessing mid-gap is 31% off. That passed our mark. It gave no value for 2 more. The tests of the method as it's run here weren't blind: the calculation, and our rules for which values count, were refined after results on those cases had been seen, though nothing was fitted to them."}, "values": {"host_band_gap_eV": 8.0, "stable_charges": null, "transition_levels": [{"charges": "+1/0", "above_valence_band_eV": null, "below_conduction_band_eV": null}, {"charges": "0/-2", "above_valence_band_eV": null, "below_conduction_band_eV": null}]}}}, "agreement": "This defect has settled charges or levels only in r²SCAN, so no other functional confirms them.", "formation_energy_from_the_elements_in_mid_gap": {"about": "The guest comes from its element at 0 K, and any atom that it replaces returns to its own, so no compound limits their chemical potentials. The Fermi level is in the middle of HSE06's gap, and each method has its own lowest charge there. The elements have r²SCAN's structures and magnetic orders in each method, but for weak moments and moves worth under 0.05 eV, and any change that r²SCAN found in a larger supercell is added in each. Unless it's noted otherwise, the r²SCAN and rev-vdW-DF2 values are VASP's, shifted by our DFT code's difference from it on single points in r²SCAN. The HSE06 value comes from the same code and supercells as its levels, with no dispersion forces. The rev-vdW-DF2 value comes from single points in VASP on r²SCAN's structures and spins, at each charge within 0.5 eV of the lowest in r²SCAN. HSE06's and rev-vdW-DF2's formation energies haven't been checked against measurements. The shift of VASP's values is 0.20 eV downwards.", "r²SCAN": {"program": "VASP, shifted towards our DFT code", "charge": 0, "energy_eV": 4.0}, "HSE06": {"program": "our DFT code", "charge": 0, "energy_eV": 3.86, "by_charge_with_fermi_level_at_valence_band_top_eV": {"0": 3.86}}, "rev-vdW-DF2": {"program": "VASP, shifted towards our DFT code", "charge": 0, "energy_eV": 3.99}, "agreement": {"on_the_sign": "they agree", "spread_eV": 0.14, "spread_as_percent_of_the_mean_size": 4}}, "explaining_quantities": {"about": "These are for the first supercell, and the charges that came out stable, except those whose energy is only an estimate. Each functional relaxes from the last one's structure, and stops once it's predicted to gain under 8 meV more (16 in r²SCAN, after its first step), so distances may be a few hundredths of an Å off its own minimum, or still the last one's. One k-point can split bonds that should be equal, by as much as 6% for a soft centre in a narrow gap, and so a splitting of that size doesn't show a real distortion. A guest's move off its site may be false too. Orbitals are Kohn–Sham ones at the supercell's one k-point, which misses the band edges, and count from that functional's own valence-band top with no correction for the cell's charge, so they aren't transition levels. The nearest atoms needn't all be bonded.", "host_band_edges_on_r²SCAN's_structure_with_the_mean_potentials_aligned": {"r²SCAN": {"valence_band_top_eV": 0.0, "conduction_band_bottom_eV": 5.23}, "HSE06": {"valence_band_top_eV": -0.82, "conduction_band_bottom_eV": 5.63}}, "host_static_permittivity_in_r²SCAN_principal_values": [11.9, 12.6, 12.6], "r²SCAN": {"moments_and_shares": "within VASP's atomic spheres", "nearest_atoms_of_the_replaced_atom_Å": {"O": [1.62, 1.62, 1.62, 1.62]}, "by_charge": {"+1": {"is_settled": false, "nearest_atoms_Å": {"O": [1.72, 1.72, 1.72, 1.8]}, "guest_off_its_site_Å": 0.13, "largest_move_of_a_host_atom_Å": 0.17, "percent_of_the_trapped_carrier_on_the_guest": 1}, "0": {"no_atom_moved_in_this_functional": true, "nearest_atoms_Å": {"O": [1.74, 1.74, 1.74, 1.74]}, "guest_off_its_site_Å": 0.0, "largest_move_of_a_host_atom_Å": 0.13, "the_cell's_moment_μB": 0, "highest_filled_orbital": {"eV": -0.03, "percent_on_the_guest": 0}, "lowest_empty_orbital": {"eV": 5.28, "percent_on_the_guest": 0}}, "-2": {"is_settled": false, "nearest_atoms_Å": {"O": [1.92, 1.95, 1.97, 1.99]}, "guest_off_its_site_Å": 0.5, "largest_move_of_a_host_atom_Å": 0.74, "the_cell's_moment_μB": 0, "highest_filled_orbital": {"eV": 3.37, "percent_on_the_guest": 40}, "lowest_empty_orbital": {"eV": 5.22, "percent_on_the_guest": 0}}}}, "HSE06": {"moments_and_shares": "Hirshfeld's and Voronoi's, in our DFT code", "nearest_atoms_of_the_replaced_atom_Å": {"O": [1.62, 1.62, 1.62, 1.62]}, "by_charge": {"0": {"is_settled": false, "nearest_atoms_Å": {"O": [1.72, 1.72, 1.72, 1.72]}, "guest_off_its_site_Å": 0.0, "largest_move_of_a_host_atom_Å": 0.11, "the_cell's_moment_μB": 0, "highest_filled_orbital": {"eV": -0.03, "percent_on_the_guest": 0}, "lowest_empty_orbital": {"eV": 6.5, "percent_on_the_guest": 0}}, "-2": {"is_settled": false, "nearest_atoms_Å": {"O": [1.92, 1.94, 1.98, 2.0]}, "guest_off_its_site_Å": 0.47, "largest_move_of_a_host_atom_Å": 0.72, "the_cell's_moment_μB": 0, "highest_filled_orbital": {"eV": 3.82, "percent_on_the_guest": 40}, "lowest_empty_orbital": {"eV": 6.45, "percent_on_the_guest": 0}}}}, "DD-RSH-CAM": {"moments_and_shares": "Hirshfeld's and Voronoi's, in our DFT code", "nearest_atoms_of_the_replaced_atom_Å": {"O": [1.62, 1.62, 1.62, 1.62]}, "by_charge": {"+1": {"is_settled": false, "nearest_atoms_Å": {"O": [1.69, 1.69, 1.69, 1.84]}, "guest_off_its_site_Å": 0.21, "largest_move_of_a_host_atom_Å": 0.16, "the_cell's_moment_μB": 1, "moment_on_the_guest_μB": 0.02, "highest_filled_orbital": {"eV": -0.04, "percent_on_the_guest": 0}, "lowest_empty_orbital": {"eV": 3.29, "percent_on_the_guest": 2}}, "0": {"is_settled": false, "nearest_atoms_Å": {"O": [1.72, 1.72, 1.72, 1.72]}, "guest_off_its_site_Å": 0.0, "largest_move_of_a_host_atom_Å": 0.11, "the_cell's_moment_μB": 0, "highest_filled_orbital": {"eV": -0.03, "percent_on_the_guest": 0}, "lowest_empty_orbital": {"eV": 8.03, "percent_on_the_guest": 0}}, "-2": {"is_settled": false, "nearest_atoms_Å": {"O": [1.91, 1.93, 1.98, 2.0]}, "guest_off_its_site_Å": 0.45, "largest_move_of_a_host_atom_Å": 0.69, "the_cell's_moment_μB": 0, "highest_filled_orbital": {"eV": 4.39, "percent_on_the_guest": 43}, "lowest_empty_orbital": {"eV": 7.97, "percent_on_the_guest": 0}}}}}, "structure": {"host": {"relaxed_in": "r²SCAN", "relaxed_by": "our DFT code", "origin_choice": 2, "cell": {"a": 6.623, "c": 5.988}, "sites": [["Zr", "4a", 0, 0.75, 0.125], ["Si", "4b", 0, 0.25, 0.375], ["O", "16h", 0, 0.066, 0.1958]], "starting_structure": "a measured one from the Crystallography Open Database"}, "defect_in_r²SCAN": {"supercell_vectors_Å": [[6.623, -6.623, 5.988], [6.623, 6.623, 5.988], [-6.623, -6.623, 5.988]], "the_16_nearest_atoms_from_the_guest_by_charge_Å": {"+1, not settled": [["O", 0.0, 1.16, -1.27], ["O", -1.28, -0.12, 1.15], ["O", 1.28, -0.13, 1.15], ["O", 0.0, -1.37, -1.18], ["Zr", 0.0, -0.13, 3.02], ["Zr", 0.0, -0.09, -3.13], ["O", 0.0, 1.96, 2.53], ["O", -2.05, -0.17, -2.57], ["O", 2.06, -0.17, -2.57], ["O", 0.0, -2.21, 2.54], ["O", -1.22, 3.17, 0.38], ["O", 1.22, 3.17, 0.38], ["O", -3.29, 1.09, -0.46], ["O", 3.29, 1.09, -0.46], ["Si", 0.0, 3.19, 1.45], ["Zr", 0.0, 3.24, -1.57]], "0": [["O", 0.0, 1.27, -1.19], ["O", -1.27, 0.0, 1.2], ["O", 1.27, -0.01, 1.2], ["O", 0.0, -1.27, -1.2], ["Zr", 0.0, 0.0, 3.04], ["Zr", 0.0, 0.0, -3.05], ["O", 0.0, 2.09, 2.58], ["O", -2.09, 0.0, -2.58], ["O", 2.09, 0.0, -2.58], ["O", 0.0, -2.09, 2.58], ["O", 1.22, -3.29, 0.42], ["O", 3.29, 1.22, -0.42], ["O", -3.29, 1.22, -0.42], ["O", -1.22, -3.29, 0.42], ["O", -3.29, -1.22, -0.42], ["O", -1.22, 3.29, 0.42]], "-2, not settled": [["O", 1.49, 0.4, 1.16], ["O", 0.26, 1.55, -1.16], ["O", -1.05, 0.89, 1.42], ["O", 0.89, -0.95, -1.51], ["Zr", 0.25, 0.47, 2.99], ["Zr", 0.38, 0.36, -3.01], ["O", 0.23, -1.67, 2.56], ["O", -0.91, -2.96, 0.37], ["O", -3.0, -0.79, -0.38], ["O", -1.77, 0.34, -2.57], ["Si", 0.29, -2.87, 1.46], ["O", 1.54, -2.89, 0.43], ["Zr", 0.33, -2.89, -1.59], ["Si", -2.98, 0.4, -1.48], ["Zr", -2.99, 0.44, 1.57], ["O", -3.02, 1.65, -0.45]]}}}, "notes": {"on all the methods": ["Charges from +2 to −2 were calculated, in a supercell of 96 atoms whose images lie 11.1 Å apart. There, at one mean-value k-point, away from Γ, VASP relaxed 48 defect structures with PBEsol, and then, with r²SCAN, the best at each charge that the defect held. A relaxation stops, often at its first step in the second functional, once it is predicted to gain under 4 meV more in the first or 8 meV in the second (16 after its first step), and that gain is counted. One that runs out of steps may have up to 50 meV left. The size correction (after Kumagai and Oba) uses a static permittivity of 11.9 to 12.6 by axis. Of the structures in PBEsol, 28 began from random distortions, at charges of 0, −1 and −2, and three of these came to no usable end. Where PBEsol left other forms near the best there, the lowest few were relaxed in r²SCAN too. Last, three in PBEsol began from the best structure of a nearby charge. That stage found no clearly lower state that is counted.", "An electron that might trap itself beside it wasn't sought.", "Only the nearest neighbours are listed, so longer bonds may be left out.", "Every value leaves out spin–orbit coupling, which in r²SCAN hardly changes the host's gap.", "The host was relaxed with its symmetry kept. On a coarser k-mesh that both codes took, VASP's gap with the supercell's PAW files differs from our DFT code's in HSE06 by +0.007 eV (+0.1%), and in DD-RSH-CAM by +0.024 eV (+0.3%).", "DD-RSH-CAM's share of exact exchange comes from the electronic permittivity in r²SCAN, and wasn't made self-consistent. Fitted to the screening in the random-phase approximation on r²SCAN's bands, its inverse range is 1.47 Å⁻¹.", "The search can still miss a lower structure. In 91 settled defects of a random sample, twelve further random starting structures at each charge that they held lowered the least energy at some Fermi level by over 0.1 eV in 11, in r²SCAN's first supercell. The median of those falls was 0.4 eV (17% of the gap), and the largest 1.9 eV. Counting unstable charges too, 27 of 424 states fell by over 0.1 eV. This record's values include no such further random structures.", "To scale any error here, 0.1 eV is 1.6% of this crystal's gap in HSE06. The tests and other runs of ours that the methods' notes cite mostly used earlier builds of the programs."], "on r²SCAN": ["Aligned by the mean electrostatic potential, HSE06's valence-band top lies 0.82 eV below r²SCAN's, and its conduction-band bottom 0.40 eV above r²SCAN's, whose gap is 5.23 eV with the supercell's settings. Unless it is said below, a deep level stays put while those edges move, so its depth changes by that edge's shift.", "With r²SCAN, VASP also relaxed the states that are stable or nearly so in a larger supercell, of 252 atoms whose images lie 14.5 Å apart, and corrected them likewise. That changed their energies by −0.05 eV at +1 with the hole trapped, −0.02 eV at 0, −0.02 eV at −1 and −0.01 eV at −2. The results include those changes, while the structures and the relaxation that follows a capture are the first cell's. Any other charge takes the change of the nearest one that was repeated without a trapped carrier. Counting from the valence-band top, the first cell alone gave (+1/0) at 0.24 eV; (0/−2) at 5.75 eV. Not all of that is settled.", "At a charge of 0, it has 4 O at 1.74 Å, where Si had 4 O at 1.62 Å. At a charge of −2, it has 4 O at 1.92 to 1.99 Å, where Si had 4 O at 1.62 Å, and lies 0.5 Å off the site, and 2 O atoms have moved 0.6 to 0.7 Å away from the defect's site. At a charge of +1 the defect has the localised hole. 64% of its orbital is on one O, with 6% on another O nearby. The first O's bond to Ge, of 1.74 Å, lengthens by 0.06 Å, and its 2 bonds to Zr, of 2.10 to 2.24 Å, lengthen by between 0.09 and 0.12 Å.", "The following capture's numbers are only for information, and aren't settled, since the energy of one of its two charges isn't. At a charge of −2 the defect can capture a hole from the valence-band top, which frees 5.44 eV. The atoms then move, by 2.9 amu^½ Å in mass-weighted distance, and give 1.49 eV to phonons, so the emission peaks at 3.95 eV. Of that relaxation, 0.30 eV is the correction for the cell's size, mostly for the ions' polarisation beyond it. The motion and its forces are only those within the cell. By the forces that set off that motion, the phonons' mean energy is 65 meV, and so the Huang–Rhys factor is 23. That makes the band 0.73 eV wide at half its height in the cold, and 0.79 eV at 300 K. The two states' parabolas cross 2.6 eV up, which is the classical barrier to capture without light. Any error in HSE06's gap passes into these energies. This capture is at the level (−1/−2), 5.44 eV above the valence-band top and 1.01 eV below the conduction-band bottom. That isn't among the levels above, since the state at a charge of −1 misses being stable by 0.32 eV where it comes nearest. In that state, with one unpaired electron and 76% of the atoms' spin on one Ge and two O, it has 4 O at 1.84 Å, where Si had 4 O at 1.62 Å, and lies 0.3 Å off the site.", "At a charge of −2, but for the move of the conduction-band bottom to HSE06's, electrons are bound hardly more deeply than in the perfect crystal, if at all, and may lie on the host. So that charge isn't counted. A hole traps itself beside it by 0.28 eV, and in the perfect crystal by 0.32 eV, so the defect hardly binds it, and the energy and levels at a charge of +1 aren't counted. Whether a charge more negative than 0 is stable isn't known, since that turns on an energy that this method can't give.", "These numbers aren't settled, and are only for information. With the Fermi level at the valence-band top, the formation energy came out at 1.54 eV at a charge of +2, −0.01 eV at +1, 6.35 eV at −1 and 11.78 eV at −2. A localised carrier's energy is from an orbital of the distorted cell without it, and moves with its band edge from r²SCAN to HSE06. Counted from the valence-band top, the runs put the level (+1/0) at 0.28 eV and the level (0/−2) at 5.76 eV.", "O₂ is taken as no richer than at 1000 K and 1 bar, and all else is at 0 K.", "HSE06 often makes so wide a gap too narrow, by a few tenths of an eV or, in the widest, by over 2 eV, so levels may lie further from one edge or both than is given, and one just inside the true gap may be missed. The edges' error also passes into the formation energies of charged states, and of those with a shallow or localised carrier.", "The chemical potentials rest on energies at 0 K in r²SCAN, by our DFT code, of the elements, the host and any competing phases, each relaxed within its symmetry and searched for lower magnetic states in small cells. Those phases were picked from lists of known and predicted crystals by earlier calculations and learned potentials' estimates, so one may have been missed. Unmeasured cells that seem to be only the host with a little of the guest weren't counted.", "The formation energy depends only on the difference between the two chemical potentials, and other pairs may give the same."], "on HSE06": ["Our DFT code then relaxed the perfect cell and five of the defect's structures in HSE06, on the same lattice. The perfect cell's atoms moved by up to 0.01 Å, which gained 0.01 eV, and the defect's structures were given the same moves beforehand. The valence-band top and the gap of 6.46 eV are HSE06's by our DFT code for the crystal's own cell, whose atoms were relaxed likewise, but on a k-mesh and with its symmetry kept. That widened the gap by 0.01 eV.", "The study in r²SCAN has these doubts. At a charge of −2, but for the move of the conduction-band bottom to HSE06's, electrons are bound hardly more deeply than in the perfect crystal, if at all, and may lie on the host. So that charge isn't counted. A hole traps itself beside it by 0.28 eV, and in the perfect crystal by 0.32 eV, so the defect hardly binds it, and the energy and levels at a charge of +1 aren't counted. Whether a charge more negative than 0 is stable isn't known, since that turns on an energy that this method can't give. The hybrid started only from its structures, so a level beside a charge of +1 and −2 isn't settled here either.", "At each structure's end our DFT code searched for a lower electronic state, with the net spin free. The atoms were held in that search, so it can miss a state that is lower only once they have moved. For the states that count it found none more than 0.03 eV lower.", "With r²SCAN, VASP also relaxed the states that are stable or nearly so in a larger supercell, of 252 atoms whose images lie 14.5 Å apart, and corrected them likewise. That changed their energies by −0.05 eV at +1, −0.02 eV at 0, −0.02 eV at −1 and −0.01 eV at −2. HSE06 wasn't run in that cell, and its energies at those charges are given the same changes. Any other charge takes the change of the nearest one that was repeated without a trapped carrier. Where its own hole is spread and not trapped, that state takes the change of the one without it.", "As the Fermi level rises through the gap, the defect's charge seems to go from 0 to −2. (0/−2) isn't settled, and came out 5.96 eV above the valence-band top and 0.50 eV below the conduction-band bottom. It takes more than one electron at once (negative U), and there the charge −1 lies 0.43 eV higher. No positive state was found to be stable in the gap (though the crossing (+1/0) lies only 0.12 eV inside the valence band).", "Counting from the valence-band top, the study from r²SCAN's energies, in HSE06's gap of 6.45 eV on r²SCAN's structure, has (+1/0) at 0.28 eV; (0/−2) at 5.76 eV. That study's energy at a charge of +1 isn't plain r²SCAN's, whose self-interaction tends to spread a carrier. The trapped hole's energy is taken from its orbital, as calculated in the same structure without that carrier. Not all of that study's levels are settled.", "At a charge of 0, it has 4 O at 1.72 Å, where Si had 4 O at 1.62 Å. At a charge of −2, it has 4 O at 1.92 to 2.00 Å, where Si had 4 O at 1.62 Å, and lies 0.5 Å off the site, and 2 O atoms have moved 0.6 to 0.7 Å away from the defect's site.", "The defect's own relaxation in HSE06 gained 0.08 eV at +2, 0.03 eV at +1, 0.03 eV at 0, 0.02 eV at −1 and 0.02 eV at −2.", "The following capture's numbers are only for information, and aren't settled, since one of its two states isn't counted as stable. At a charge of −2 the defect can capture a hole from the valence-band top, which frees 5.53 eV. The atoms then move, by 2.8 amu^½ Å in mass-weighted distance, and give 1.59 eV to phonons, so the emission peaks at 3.94 eV. Of that relaxation, 0.31 eV is the correction for the cell's size, mostly for the ions' polarisation beyond it. The motion and its forces are only those within the cell. By the forces that set off that motion, the phonons' mean energy is 65 meV, and so the Huang–Rhys factor is 24. That makes the band 0.76 eV wide at half its height in the cold, and 0.82 eV at 300 K. The two states' parabolas cross 2.4 eV up, which is the classical barrier to capture without light. Any error in HSE06's gap passes into these energies. This capture is at the level (−1/−2), 5.53 eV above the valence-band top and 0.93 eV below the conduction-band bottom. That isn't among the levels above, since the state at a charge of −1 misses being stable by 0.43 eV where it comes nearest. In that state, with one unpaired electron and 40% of the atoms' spin on one Ge, it has 4 O at 1.81 to 1.84 Å, where Si had 4 O at 1.62 Å, and lies 0.3 Å off the site.", "HSE06 often makes so wide a gap too narrow, by a few tenths of an eV or, in the widest, by over 2 eV, so levels may lie further from one edge or both than is given, and one just inside the true gap may be missed."], "on DD-RSH-CAM": ["Our DFT code then relaxed the perfect cell and five of the defect's structures in DD-RSH-CAM, on the same lattice. The perfect cell's atoms moved by up to 0.01 Å, which gained 0.12 eV, and the defect's structures were given the same moves beforehand. The valence-band top and the gap of 8.00 eV are DD-RSH-CAM's by our DFT code for the crystal's own cell, whose atoms were relaxed likewise, but on a k-mesh and with its symmetry kept. That narrowed the gap by 0.01 eV. DD-RSH-CAM's share of exact exchange falls from 100% at short range to 26% at long range, which is the inverse of the crystal's electronic permittivity, and is half way between at 0.3 Å. Where a band edge is made of d levels whose shell isn't full, DD-RSH-CAM's gap can be far too wide: by 1 to 3 eV in the monoxides from MnO to NiO (Liu et al., 2020, J. Phys.: Condens. Matter 32, 015502). In our tests it is 0.7 eV too wide in TiO₂, whose shell is empty, and in LiCoO₂, whose cobalt has no moment, it is 6.5 eV where HSE06 gives 4.2.", "The study in r²SCAN has these doubts. At a charge of −2, but for the move of the conduction-band bottom to HSE06's, electrons are bound hardly more deeply than in the perfect crystal, if at all, and may lie on the host. So that charge isn't counted. A hole traps itself beside it by 0.28 eV, and in the perfect crystal by 0.32 eV, so the defect hardly binds it, and the energy and levels at a charge of +1 aren't counted. Whether a charge more negative than 0 is stable isn't known, since that turns on an energy that this method can't give. The hybrid started only from its structures, so a level beside a charge of +1 and −2 isn't settled here either.", "At each structure's end our DFT code searched for a lower electronic state, with the net spin free. The atoms were held in that search, so it can miss a state that is lower only once they have moved. For the states that count it found none more than 0.03 eV lower.", "With r²SCAN, VASP also relaxed the states that are stable or nearly so in a larger supercell, of 252 atoms whose images lie 14.5 Å apart, and corrected them likewise. That changed their energies by −0.05 eV at +1, −0.02 eV at 0, −0.02 eV at −1 and −0.01 eV at −2. DD-RSH-CAM wasn't run in that cell, and its energies at those charges are given the same changes. Any other charge takes the change of the nearest one that was repeated without a trapped carrier. Where its own hole is spread and not trapped, that state takes the change of the one without it.", "As the Fermi level rises through the gap, the defect's charge seems to go from +1 to 0, then −2. (+1/0) isn't settled, and came out 1.02 eV above the valence-band top and 6.98 eV below the conduction-band bottom. (0/−2) isn't settled, and came out 7.15 eV above the valence-band top and 0.85 eV below the conduction-band bottom. It takes more than one electron at once (negative U), and there the charge −1 lies 0.42 eV higher.", "Counting from the valence-band top, the study from r²SCAN's energies, in HSE06's gap of 6.4 eV, has (+1/0) at 0.28 eV; (0/−2) at 5.76 eV. That puts (+1/0) 6.17 eV and (0/−2) 0.69 eV below HSE06's conduction-band bottom. That study's energy at a charge of +1 isn't plain r²SCAN's, whose self-interaction tends to spread a carrier. The trapped hole's energy is taken from its orbital, as calculated in the same structure without that carrier. Not all of that study's levels are settled.", "At a charge of 0, it has 4 O at 1.72 Å, where Si had 4 O at 1.62 Å. At a charge of +1, with one unpaired electron and 86% of the atoms' spin on one O, it has 4 O at 1.69 to 1.84 Å, where Si had 4 O at 1.62 Å. At a charge of −2, it has 4 O at 1.91 to 2.00 Å, where Si had 4 O at 1.62 Å, and lies 0.5 Å off the site.", "At a charge of +2 it can rearrange, but the best such structure that was found misses being stable by 0.46 eV where it comes nearest: it has 4 O at 1.65 to 1.81 Å, where Si had 4 O at 1.62 Å, and lies 0.5 Å off the site, and 2 O atoms have moved 0.7 Å off their sites, and two O have formed a bond of 1.50 Å.", "The defect's own relaxation in DD-RSH-CAM gained 0.17 eV at +2, 0.12 eV at +1, 0.03 eV at 0, 0.04 eV at −1 and 0.07 eV at −2.", "The following capture's numbers are only for information, and aren't settled, since one of its two states isn't counted as stable. At a charge of −2 the defect can capture a hole from the valence-band top, which frees 6.73 eV. The atoms then move, by 2.7 amu^½ Å in mass-weighted distance, and give 1.70 eV to phonons, so the emission peaks at 5.03 eV. Of that relaxation, 0.31 eV is the correction for the cell's size, mostly for the ions' polarisation beyond it. The motion and its forces are only those within the cell. By the forces that set off that motion, the phonons' mean energy is 67 meV, and so the Huang–Rhys factor is 25. That makes the band 0.80 eV wide at half its height in the cold, and 0.86 eV at 300 K. The two states' parabolas cross 3.7 eV up, which is the classical barrier to capture without light. Any error in DD-RSH-CAM's gap passes into these energies. This capture is at the level (−1/−2), 6.73 eV above the valence-band top and 1.27 eV below the conduction-band bottom. That isn't among the levels above, since the state at a charge of −1 misses being stable by 0.42 eV where it comes nearest. In that state, with one unpaired electron and 41% of the atoms' spin on one Ge, it has 4 O at 1.80 to 1.84 Å, where Si had 4 O at 1.62 Å.", "The search can miss holes that are trapped on separate anions, and the hybrid was given a further start for them only where its notes say so, on one choice of atoms. So a state with several holes may lie lower than any here, by some tenths of an eV or more, which would move or add levels on the valence band's side."]}, "run_times": ["HSE06 single point, with a search for lower states, in our DFT code, 2 runs (96 atoms): 385 to 583 s each on 8 vCPUs (AMD EPYC).", "HSE06 relaxation, with a search for lower states, in our DFT code, 6 runs (96 atoms): 219 to 2,167 s each on 8 vCPUs (AMD EPYC, Intel Xeon).", "HSE06 band edges of the host in our DFT code (12 atoms): 14 s on 16 vCPUs (AMD EPYC).", "HSE06 relaxation of the host's own cell in our DFT code (12 atoms): 37 s on 8 vCPUs (Intel Xeon).", "HSE06 band edges of the host in our DFT code (12 atoms): 145 s on 8 vCPUs (Intel Xeon).", "DD-RSH-CAM single point, with a search for lower states, in our DFT code, 2 runs (96 atoms): 543 to 680 s each on 8 vCPUs (AMD EPYC).", "DD-RSH-CAM relaxation, with a search for lower states, in our DFT code, 6 runs (96 atoms): 500 to 2,556 s each on 8 vCPUs (AMD EPYC, Intel Xeon).", "DD-RSH-CAM band edges of the host in our DFT code (12 atoms): 18 s on 16 vCPUs (AMD EPYC).", "DD-RSH-CAM relaxation of the host's own cell in our DFT code (12 atoms): 68 s on 8 vCPUs (AMD EPYC).", "DD-RSH-CAM band edges of the host in our DFT code (12 atoms): 216 s on 8 vCPUs (Intel Xeon).", "HSE06 single point of a reference in our DFT code, 2 runs (2 atoms): 11 to 20 s each on 8 vCPUs (AMD EPYC).", "r²SCAN single point, with a search for lower states, in our DFT code, 4 runs (96 atoms): 43 to 89 s each on 8 vCPUs (AMD EPYC).", "r²SCAN single point of a reference in our DFT code, 2 runs (2 atoms): 3 to 4 s each on 8 vCPUs (AMD EPYC)."]}